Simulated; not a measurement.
{"formula": "Sr2InReO6", "space_group": "P2_1/c", "property": "Bader charges", "method": {"name": "r²SCAN, with Bader's analysis of the density", "program": "our DFT code", "known_error": "In our tests on over 100 crystals, our DFT code's and VASP's mean charges of an element differed by 0.01 e in the median, and by about 0.3 e at most, in perchlorates, where our DFT code's match a calculation with all the electrons."}, "notes": ["A Bader charge is not an oxidation state: in a salt it's usually smaller, and in an alloy it also counts how the atoms share the space.", "Our own script averages the atoms' charges, and gives any maximum of the density on a bond between two like atoms of a non-metal or metalloid to those atoms.", "The values leave out spin–orbit coupling.", "The remaining notes are on the crystal's structure and ground state.", "The magnetic orders were compared without spin–orbit coupling, which is strong on Re, and can change which is lowest.", "r²SCAN can choose the wrong magnetic order, or give one to a crystal that really has none."], "caution": "The crystal's structure or ground state is in some doubt; see the notes after the results.", "structure": {"cell": {"a": 5.714, "b": 5.737, "c": 9.912, "beta": 125.65}, "sites": [["Sr", "4e", 0.2558, 0.0312, 0.7489], ["In", "2a", 0, 0, 0], ["Re", "2d", 0.5, 0, 0.5], ["O", "4e", 0.1964, 0.0126, 0.2628], ["O", "4e", 0.259, 0.7074, 0.0382], ["O", "4e", 0.335, 0.2273, 0.0331]], "relaxed_in": "r²SCAN", "starting_structure": "a calculated one from the Open Quantum Materials Database"}, "values": {"mean_charges_e": {"Sr": 1.63, "In": 1.99, "Re": 2.55, "O": -1.3}, "mean_basin_volumes_Å3": {"Sr": 16.0, "In": 11.1, "Re": 10.2, "O": 13.1}}, "ground_state": {"method": "r²SCAN", "program": "our DFT code", "energy_above_hull_meV_per_atom": 37, "magnetic_order": "ferromagnetic"}, "notes_on_the_results": {"notes": ["The remaining notes are on the crystal's structure and ground state.", "Without a U, the gap in r²SCAN of a compound with moments on an open d shell can be several times too narrow."]}, "run_times": {"this_property": ["Our DFT code, r²SCAN single point with Bader charges (20 atoms, 192 k-points, spin-polarised): 42 s on 16 vCPUs (AMD EPYC)."]}}